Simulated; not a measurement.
{"formula": "C10H10Br2Cl4CoN2", "space_group": "P-1", "property": "electric field gradients and quadrupole couplings", "method": {"name": "r²SCAN+rVV10", "program": "dft", "known_error": "In our tests on 74 crystals, none a known magnet or with a U, 83 quadrupole couplings lay typically 10% from the measured ones, but small ones can be far off, and in four salts with nearly degenerate d orbitals Fe's Mössbauer splittings were mostly 1.6 to 3 times too large."}, "notes": ["The gradients are for atoms at rest. Vzz is the tensor's principal value of largest size. A coupling is the size of eQVzz/h, for the isotope's tabulated quadrupole moment Q (Stone, IAEA, INDC(NDS)-0833, 2021). A site's number counts its element's sites in the structure's order.", "The gradients are those of the magnetic state, whose order, uneven filling of the orbitals or slight distortion can give a site a gradient or an asymmetry that the structure's symmetry forbids. Where it makes a site's atoms differ, the largest is given. An NQR line leaves out the hyperfine field of that order, which would split it.", "Our tests had no ²H, and no ¹⁴N in a molecule. Where water or a CH₃, NH₃ or NH₄ group turns, a measured coupling is an average, and can be far smaller.", "The remaining notes are on the crystal's structure and ground state.", "Without a U, the gap in r²SCAN+rVV10 of a compound with moments on an open d shell can be several times too narrow.", "r²SCAN+rVV10 can choose the wrong magnetic order, or give one to a crystal that really has none."], "caution": "The crystal's structure or ground state is in some doubt; see the notes after the results.", "values": {"sites": {"N1": {"Vzz_1e21_V_per_m2": 1.74, "asymmetry": 0.61, "isotope": "14N", "quadrupole_coupling_size_MHz": 0.862, "highest_NQR_line_MHz": 0.779}, "N2": {"Vzz_1e21_V_per_m2": 1.99, "asymmetry": 0.2, "isotope": "14N", "quadrupole_coupling_size_MHz": 0.982, "highest_NQR_line_MHz": 0.786}, "H1": {"Vzz_1e21_V_per_m2": 2.71, "asymmetry": 0.04, "isotope": "2H", "quadrupole_coupling_size_MHz": 0.188, "highest_NQR_line_MHz": 0.142}, "H2": {"Vzz_1e21_V_per_m2": 2.8, "asymmetry": 0.04, "isotope": "2H", "quadrupole_coupling_size_MHz": 0.193, "highest_NQR_line_MHz": 0.147}, "H3": {"Vzz_1e21_V_per_m2": 2.96, "asymmetry": 0.11, "isotope": "2H", "quadrupole_coupling_size_MHz": 0.204, "highest_NQR_line_MHz": 0.159}, "H4": {"Vzz_1e21_V_per_m2": 2.55, "asymmetry": 0.09, "isotope": "2H", "quadrupole_coupling_size_MHz": 0.176, "highest_NQR_line_MHz": 0.136}, "H5": {"Vzz_1e21_V_per_m2": 2.46, "asymmetry": 0.17, "isotope": "2H", "quadrupole_coupling_size_MHz": 0.17, "highest_NQR_line_MHz": 0.135}, "H6": {"Vzz_1e21_V_per_m2": 2.72, "asymmetry": 0.07, "isotope": "2H", "quadrupole_coupling_size_MHz": 0.188, "highest_NQR_line_MHz": 0.144}, "H7": {"Vzz_1e21_V_per_m2": 2.92, "asymmetry": 0.05, "isotope": "2H", "quadrupole_coupling_size_MHz": 0.202, "highest_NQR_line_MHz": 0.154}, "H8": {"Vzz_1e21_V_per_m2": 2.7, "asymmetry": 0.07, "isotope": "2H", "quadrupole_coupling_size_MHz": 0.187, "highest_NQR_line_MHz": 0.143}, "H9": {"Vzz_1e21_V_per_m2": 2.9, "asymmetry": 0.06, "isotope": "2H", "quadrupole_coupling_size_MHz": 0.2, "highest_NQR_line_MHz": 0.153}, "H10": {"Vzz_1e21_V_per_m2": 2.62, "asymmetry": 0.1, "isotope": "2H", "quadrupole_coupling_size_MHz": 0.181, "highest_NQR_line_MHz": 0.141}, "Co": {"Vzz_1e21_V_per_m2": -0.89, "asymmetry": 0.4, "isotope": "59Co", "quadrupole_coupling_size_MHz": 9.06, "highest_NQR_line_MHz": 1.91}, "C1": {"Vzz_1e21_V_per_m2": -3.43, "asymmetry": 0.76}, "C2": {"Vzz_1e21_V_per_m2": -2.85, "asymmetry": 0.22}, "C3": {"Vzz_1e21_V_per_m2": 4.14, "asymmetry": 0.23}, "C4": {"Vzz_1e21_V_per_m2": -3.33, "asymmetry": 0.69}, "C5": {"Vzz_1e21_V_per_m2": 3.97, "asymmetry": 0.16}, "C6": {"Vzz_1e21_V_per_m2": -2.85, "asymmetry": 0.25}, "C7": {"Vzz_1e21_V_per_m2": 3.02, "asymmetry": 0.12}, "C8": {"Vzz_1e21_V_per_m2": -3.68, "asymmetry": 0.74}, "C9": {"Vzz_1e21_V_per_m2": 3.0, "asymmetry": 0.14}, "C10": {"Vzz_1e21_V_per_m2": -3.46, "asymmetry": 0.72}, "Br1": {"Vzz_1e21_V_per_m2": 80.0, "asymmetry": 0.13, "isotope": "79Br", "quadrupole_coupling_size_MHz": 597, "highest_NQR_line_MHz": 300}, "Br2": {"Vzz_1e21_V_per_m2": 80.5, "asymmetry": 0.18, "isotope": "79Br", "quadrupole_coupling_size_MHz": 601, "highest_NQR_line_MHz": 302}, "Cl1": {"Vzz_1e21_V_per_m2": 8.01, "asymmetry": 0.69, "Vzz_axis": "along a (towards a neighbouring Co)", "isotope": "35Cl", "quadrupole_coupling_size_MHz": 15.8, "highest_NQR_line_MHz": 8.51}, "Cl2": {"Vzz_1e21_V_per_m2": 8.19, "asymmetry": 0.32, "Vzz_axis": "towards a neighbouring Co", "isotope": "35Cl", "quadrupole_coupling_size_MHz": 16.2, "highest_NQR_line_MHz": 8.23}, "Cl3": {"Vzz_1e21_V_per_m2": 8.29, "asymmetry": 0.11, "Vzz_axis": "towards a neighbouring Co", "isotope": "35Cl", "quadrupole_coupling_size_MHz": 16.4, "highest_NQR_line_MHz": 8.21}, "Cl4": {"Vzz_1e21_V_per_m2": 8.16, "asymmetry": 0.12, "Vzz_axis": "towards a neighbouring Co", "isotope": "35Cl", "quadrupole_coupling_size_MHz": 16.1, "highest_NQR_line_MHz": 8.08}}}, "structure": {"cell": {"a": 6.754, "b": 8.965, "c": 13.426, "alpha": 86.11, "beta": 84.1, "gamma": 86.61}, "sites": [["N", "2i", 0.0693, 0.3627, 0.1096], ["N", "2i", 0.1556, 0.2805, 0.6008], ["H", "2i", 0.0593, 0.9383, 0.1101], ["H", "2i", 0.0657, 0.1235, 0.3541], ["H", "2i", 0.0759, 0.4767, 0.1108], ["H", "2i", 0.112, 0.594, 0.4001], ["H", "2i", 0.1779, 0.3174, 0.6705], ["H", "2i", 0.2179, 0.629, 0.8206], ["H", "2i", 0.3576, 0.0711, 0.0335], ["H", "2i", 0.3553, 0.3511, 0.0382], ["H", "2i", 0.3704, 0.0464, 0.4347], ["H", "2i", 0.4213, 0.1561, 0.6005], ["Co", "2i", 0.4222, 0.6566, 0.2061], ["C", "2i", 0.0112, 0.673, 0.4405], ["C", "2i", 0.0459, 0.7286, 0.5302], ["C", "2i", 0.0616, 0.0592, 0.1094], ["C", "2i", 0.0964, 0.7023, 0.8501], ["C", "2i", 0.0905, 0.1687, 0.4244], ["C", "2i", 0.1019, 0.8559, 0.8495], ["C", "2i", 0.2283, 0.1328, 0.0671], ["C", "2i", 0.2302, 0.2865, 0.0683], ["C", "2i", 0.2617, 0.1244, 0.4702], ["C", "2i", 0.2921, 0.1823, 0.5596], ["Br", "2i", 0.2806, 0.6634, 0.5883], ["Br", "2i", 0.3369, 0.9463, 0.7957], ["Cl", "2i", 0.2384, 0.3461, 0.816], ["Cl", "2i", 0.2909, 0.6743, 0.058], ["Cl", "2i", 0.2968, 0.8569, 0.291], ["Cl", "2i", 0.3388, 0.4414, 0.2925]], "relaxed_in": "r²SCAN+rVV10", "starting_structure": "a measured one from the Crystallography Open Database"}, "ground_state": {"method": "r²SCAN+rVV10", "program": "dft", "energy_above_hull_meV_per_atom": 209, "magnetic_order": "ferromagnetic", "kind_of_order_is_decided_in_this_method": false}, "notes_on_the_results": {"notes": ["By Löwdin's projections, Cl2's p orbital along the axis of Vzz holds 1.80 electrons, and the two across it 1.93 each on average; Cl3's p orbital along the axis of Vzz holds 1.80 electrons, and the two across it 1.93 each on average; Cl4's p orbital along the axis of Vzz holds 1.80 electrons, and the two across it 1.93 each on average. These counts move charge from anions to cations, so they compare only between sites with like neighbours, and to about 0.03 electron. In our tests an imbalance of under 0.2 electron followed the gradient poorly.", "The remaining notes are on the crystal's structure and ground state.", "The magnetic order is undecided, since the lowest states are too close to rank with confidence."]}, "run_times": {"this_property": ["r²SCAN+rVV10 single point with electric field gradients (58 atoms, 48 k-points, spin-polarised): 3.0 min on 16 vCPUs (Intel Xeon).", "r²SCAN+rVV10 single point (58 atoms, 48 k-points, spin-polarised): 5.2 min on 16 vCPUs (Intel Xeon).", "Together these used 2.2 vCPU-hours."]}}